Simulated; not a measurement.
{"formula": "Be2SiO4", "space_group": "R-3", "property": "Seebeck coefficient against doping and temperature", "of": {"carriers": "electrons"}, "method": {"name": "Boltzmann equation at a constant relaxation time, on r²SCAN's bands with spin–orbit coupling", "program": "The DFT code and BoltzTraP2 26.3.1", "known_error": "In our only tests with gaps over 1 eV in r²SCAN, on three oxides and TiCoSb, whose gaps reach 2.2 eV, it fell short of all 14 measured coefficients, typically by a third."}, "notes": ["BoltzTraP2 interpolated the bands from 164 k-points that symmetry leaves distinct, and misses further points near the edges by about 1 meV.", "Each mass is that of one parabolic band with as many electrons and the same conductivity or Seebeck coefficient.", "The values without an axis are for grains of all orientations side by side.", "While one sign of carrier conducts, the coefficient depends on how the relaxation time changes with energy, and not on its length. The second set of values has scattering in proportion to the density of states, which in doped crystals missed measurements by more, nearly always falling short, and sometimes had the wrong sign.", "The highest power factor is sought among the dopings of 10¹⁷ to 10²¹ per cm³ that give the coefficient the carriers' own sign, and leave the Fermi level within 0.5 eV of the gap.", "Doping only moves the Fermi level in the static crystal's bands, which is crude at 10²¹ per cm³. Phonon drag and polarons are left out, and whether the crystal can be so doped or so heated isn't calculated.", "The remaining notes are on the crystal's structure and ground state.", "The gap in r²SCAN is typically 20 to 30% too narrow, by our tests."], "caution": "Some of these results are doubtful; see the notes after them.", "values": {"net_doping_per_cm3": [1e+18, 1e+19, 1e+20, 1e+21], "seebeck_coefficient_microvolt_per_K": {"300 K": [-407, -216, -70, null], "600 K": [-497, -302, -127, null], "900 K": [-551, -354, -169, null]}, "seebeck_coefficient_with_scattering_by_density_of_states_microvolt_per_K": {"300 K": [-358, -173, -46, null], "600 K": [-449, -255, -90, null], "900 K": [-501, -305, -126, null]}, "seebeck_coefficient_by_axis_microvolt_per_K": {"a": {"300 K": [-407, -216, -70, null], "600 K": [-497, -302, -127, null], "900 K": [-551, -354, -169, null]}, "c": {"300 K": [-407, -216, -70, null], "600 K": [-497, -302, -127, null], "900 K": [-551, -354, -170, null]}}, "conductivity_over_relaxation_time_1e18_per_ohm_m_s": {"300 K": [0.054, 0.54, 5.2, null], "600 K": [0.053, 0.53, 5.1, null], "900 K": [0.051, 0.51, 5.0, null]}, "conductivity_over_relaxation_time_by_axis_1e18_per_ohm_m_s": {"a": {"300 K": [0.054, 0.54, 5.2, null], "600 K": [0.053, 0.53, 5.1, null], "900 K": [0.052, 0.52, 5.0, null]}, "c": {"300 K": [0.054, 0.54, 5.2, null], "600 K": [0.052, 0.52, 5.1, null], "900 K": [0.051, 0.51, 5.0, null]}}, "fermi_level_above_the_conduction_band_bottom_eV": {"300 K": [-0.06, 0.01, 0.15, null], "600 K": [-0.17, -0.04, 0.13, null], "900 K": [-0.3, -0.12, 0.1, null]}, "conductivity_mass_in_electron_masses": {"300 K": [0.52, 0.52, 0.54, null], "600 K": [0.53, 0.53, 0.55, null], "900 K": [0.55, 0.55, 0.56, null]}, "seebeck_mass_in_electron_masses": {"300 K": [0.51, 0.51, 0.52, null], "600 K": [0.52, 0.52, 0.52, null], "900 K": [0.52, 0.52, 0.53, null]}, "highest_power_factor_over_relaxation_time_1e10_W_per_m_K2_s": {"300 K": 3.0, "600 K": 8.2, "900 K": 15}, "doping_at_that_power_factor_per_cm3": {"300 K": 3e+19, "600 K": 9e+19, "900 K": 2e+20}, "seebeck_coefficient_at_that_power_factor_microvolt_per_K": {"300 K": -130, "600 K": -132, "900 K": -135}, "gap_of_these_bands_eV": 6.7}, "structure": {"cell": {"a": 12.465, "c": 8.241}, "sites": [["Be", "18f", 0.0156, 0.21, 0.4156], ["Be", "18f", 0.0174, 0.2117, 0.0844], ["Si", "18f", 0.0159, 0.2115, 0.7499], ["O", "18f", 0, 0.6671, 0.5834], ["O", "18f", 0.0868, 0.2089, 0.5847], ["O", "18f", 0.0881, 0.2095, 0.2498], ["O", "18f", 0.0877, 0.2098, 0.9152]], "relaxed_in": "r²SCAN", "starting_structure": "a measured one from the Crystallography Open Database"}, "ground_state": {"method": "r²SCAN", "program": "dft", "energy_above_hull_meV_per_atom": 0, "magnetic_order": "none"}, "notes_on_the_results": {"notes": ["The bands have a gap of 6.70 eV, against a gap of 6.70 eV without spin–orbit coupling.", "Within 0.3 eV of their bottom, the conduction bands have minima at Γ (one valley).", "A null Seebeck coefficient at one doping is where the Fermi level would lie over 0.5 eV beyond the gap, which wasn't calculated."]}, "run_times": {"this_property": ["r²SCAN+SOC single point with band energies, 3 runs (42 atoms, 3×3×3 k-mesh): from 23 s (bands at 27 k-points) to 84 s (bands at 138 k-points) on 16 vCPUs, summing to 2.3 min.", "BoltzTraP2, band interpolation and Boltzmann transport (42 atoms, 17 bands, 164 irreducible k-points): 6 s on 4 vCPUs (AMD EPYC).", "BoltzTraP2, band interpolation and search for valleys (42 atoms, 17 bands, 164 irreducible k-points): 3 s on 4 vCPUs (AMD EPYC).", "Together these used 37 vCPU-minutes."]}}